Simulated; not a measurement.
{"formula": "CdSbAt", "space_group": "P2_1/m", "property": "electric field gradients and quadrupole couplings", "method": {"name": "r²SCAN+rVV10", "program": "dft", "known_error": "In our tests on 74 crystals, 83 quadrupole couplings of various elements lay typically 10% from the measured ones, and within 25% four times in five, though small ones can be far off."}, "notes": ["The gradients are for atoms at rest. Vzz is the tensor's principal value of largest size. A coupling is the size of eQVzz/h, for the isotope's tabulated quadrupole moment Q (Stone, IAEA, INDC(NDS)-0833, 2021).", "Spin–orbit coupling is left out, which can move the gradients at and beside Sb and At. In our tests it moved some heavy elements' by next to nothing, and Bi's in Bi₂Se₃ by over half.", "We haven't compared a gradient at At with measurement, so the known error doesn't cover it.", "The remaining notes are on the crystal's structure and ground state.", "Nearly all the compounds of At from which the hull is built are copies of like elements' compounds, so a missing competing phase is likelier than usual.", "Spin–orbit coupling, left out unless a result names it, is strong in At. In our r²SCAN tests it raised four astatides' formation energies by 0.2 eV per At atom, lowered KAtF₄'s by as much, and narrowed the astatides' gaps by up to 0.9 eV.", "The ground state's two gaps alone don't show whether spin–orbit coupling has inverted the bands.", "With spin–orbit coupling a gap in r²SCAN+rVV10 is usually too narrow, unless the bands are inverted, so it needn't be nearer the real one than the gap without."], "caution": "The crystal's structure or ground state is in some doubt; see the notes after the results.", "values": {"sites": {"Cd": {"Vzz_1e21_V_per_m2": -9.05, "asymmetry": 0.24}, "Sb": {"Vzz_1e21_V_per_m2": -31.0, "asymmetry": 0.49, "Vzz_axis": "at 22° to its shortest bond (to Cd)", "isotope": "121Sb", "quadrupole_coupling_size_MHz": 408, "highest_NQR_line_MHz": 117}, "At": {"Vzz_1e21_V_per_m2": -73.2, "asymmetry": 0.01}}}, "structure": {"cell": {"a": 4.885, "b": 4.328, "c": 11.493, "beta": 105.67}, "sites": [["Cd", "2e", 0.1828, 0.25, 0.2084], ["Sb", "2e", 0.592, 0.25, 0.0823], ["At", "2e", 0.8421, 0.25, 0.6247]], "relaxed_in": "r²SCAN+rVV10", "starting_structure": "a guess, made by putting other elements into another crystal's structure, with its cell estimated from like compounds, by learned potentials and a fit to DFT's volumes"}, "ground_state": {"method": "r²SCAN+rVV10", "program": "dft", "energy_above_hull_meV_per_atom": 38, "magnetic_order": "none"}, "notes_on_the_results": {"notes": ["By Löwdin's projections, Sb's p orbital along the axis of Vzz holds 1.56 electrons, and the two across it 1.05 each on average. These counts move charge from anions to cations, so they compare only between sites with like neighbours, and to about 0.03 electron. In our tests such counts followed large changes of a gradient, but not always those of about 10%.", "The remaining notes are on the crystal's structure and ground state.", "In r²SCAN+rVV10, a gap as narrow as this crystal's is often half the real one, or less."]}, "run_times": {"this_property": ["r²SCAN+rVV10 single point with electric field gradients (6 atoms, 168 k-points): 22 s on 4 vCPUs (AMD EPYC).", "r²SCAN+rVV10 single point (6 atoms, 168 k-points): 38 s on 4 vCPUs (AMD EPYC).", "Together these used 4.0 vCPU-minutes."]}}